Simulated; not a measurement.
{"formula": "Rb2NaBP2", "space_group": "C2/m", "property": "effective masses", "method": {"name": "r²SCAN+rVV10 without spin–orbit coupling or phonons, as the bare bands' conductivity masses, averaged over each edge's carriers at 300 K", "program": "The DFT code and BoltzTraP2 26.3.1", "known_error": "In our tests against HSE06 with spin–orbit coupling, r²SCAN's mean masses were 8% off for the electrons of 12 semiconductors and 13% off for the holes of nine, which were mostly too light."}, "notes": ["A carrier's mass is the harmonic mean over directions.", "The distance to the next band is the least at one k-point, among the states within 0.1 eV of the edge.", "Coordinates of k are in the reciprocal axes of the conventional cell.", "The remaining notes are on the crystal's structure and ground state.", "The gap in r²SCAN+rVV10 is typically 20 to 30% too narrow, by our tests."], "values": {"electron_mass_mₑ": 0.97, "electron_masses_by_direction_mₑ": {"at 5° from a": 0.55, "along b": 1.1, "at 5° from the normal to the ab plane": 2.5}, "electron_density_of_states_mass_mₑ": 1.8, "effective_density_of_conduction_states_at_300_K_per_cm3": 5.9e+19, "conduction_bottom_at": "zone-boundary point k = (0.5, 0.5, −0.5)", "distance_to_the_next_conduction_band_eV": 0.32, "hole_mass_mₑ": 2.3, "hole_masses_by_direction_mₑ": {"along b": 1.0, "at 8° from c": 3.6, "at 8° from the normal to the bc plane": 13}, "hole_density_of_states_mass_mₑ": 2.9, "effective_density_of_valence_states_at_300_K_per_cm3": 1.2e+20, "valence_top_at": "zone-boundary point k = (1, 0, 0)", "distance_to_the_next_valence_band_eV": 0.05}, "structure": {"cell": {"a": 12.44, "b": 5.136, "c": 12.42, "beta": 119.77}, "sites": [["Rb", "4i", 0.0849, 0, 0.404], ["Rb", "4i", 0.3335, 0, 0.8242], ["Na", "4i", 0.3375, 0, 0.1289], ["B", "2a", 0, 0, 0], ["B", "2d", 0, 0.5, 0.5], ["P", "4i", 0.0826, 0, 0.9177], ["P", "4i", 0.3498, 0, 0.3679]], "relaxed_in": "r²SCAN+rVV10", "starting_structure": "a calculated one from the Open Quantum Materials Database"}, "ground_state": {"method": "r²SCAN+rVV10", "program": "dft", "energy_above_hull_meV_per_atom": 0, "magnetic_order": "none"}, "run_times": {"this_property": ["r²SCAN+rVV10 single point with band energies, 5 runs (12 atoms, 30 k-points): from 7 s (bands at 57 k-points) to 14 s (bands at 320 k-points) on 16 vCPUs, summing to 54 s.", "BoltzTraP2, band interpolation and Boltzmann transport (12 atoms, 6 bands, 573 irreducible k-points): 7 s on 4 vCPUs (Intel Xeon).", "Together these used 15 vCPU-minutes."]}}